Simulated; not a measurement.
{"formula": "Ag2PO3F", "space_group": "C2/c", "property": "point defect", "of": {"defect": "Cd on Ag's site", "site": ["Ag", "4a", 0, 0, 0]}, "method": {"name": "r²SCAN supercell at one k-point, searched from several starting structures in PBEsol, relaxed in VASP, given its energies by single points in our DFT code, corrected for its size, and set against HSE06's band edges", "program": "VASP 6.6.1 for the supercells' structures, with our DFT code for their energies, our DFT code for the band edges and the permittivity, and pydefect 0.10.1 for the correction", "known_error": "Twenty donors' levels were 0.15 eV from measured ones on average, but the seven deeper than 0.1 eV were 0.4 off and the worst 1.4; formation energies were 0.5 eV off for Schottky and Frenkel pairs, nearly all in halides, and a like calculation of neutral oxygen vacancies was 0.8 eV off. All those tests but the oxygen vacancies' had VASP's energies for the supercells, and not our DFT code's. The cells weren't relaxed again in our DFT code, which would usually change the energies only slightly."}, "notes": ["Charges from +1 to −1 were calculated, in a supercell of 112 atoms whose images lie 10.8 Å apart. There, at one mean-value k-point, away from Γ, VASP relaxed twelve defect structures with PBEsol, and then, with r²SCAN, the best at each charge that the defect held. A relaxation stops, often at its first step in the second functional, once it is predicted to gain under 4 meV more in the first or 8 meV in the second, and that gain is counted. One that runs out of steps may have up to 50 meV left. The size correction (after Kumagai and Oba) uses a static permittivity of 7.5 to 9.1 by axis. Of three sites it is on the one that is lowest at a charge of +1, by 0.15 and 0.18 eV in PBEsol. Its other charges were started only there, and on another site its levels may differ.", "The remaining notes are on the crystal's structure and ground state.", "r²SCAN puts Cu's and Ag's filled d levels too high, so such a compound's gap is typically 0.8 to 1.5 eV too narrow, and can close."], "caution": "Some of these results are doubtful; see the notes after them.", "values": {"host_band_gap_eV": 2.67, "stable_charges": [1, 0], "further_charges_may_be_stable": true, "transition_levels": [{"charges": "+1/0", "above_valence_band_eV": 2.58, "below_conduction_band_eV": 0.09, "kind": "shallow donor"}], "formation_energy_with_fermi_level_at_valence_band_top_eV": {"+1": -0.73, "0": 1.85}, "formation_energy_with_fermi_level_in_mid_gap_eV": 0.61, "growth_for_these_energies": {"favours_the_defect": "most", "chemical_potentials_from_elements_at_0_K_eV": {"Cd": -2.49, "Ag": 0.0}, "in_equilibrium_with": ["elemental Ag", "solid Ag₃PO₄ (structure by analogy)", "solid AgPO₂F₂ from the Materials Project", "solid Ag₂F from the Materials Project", "solid Ag₂Cd₃(P₂O₇)₂ (structure by analogy)"]}}, "structure": {"cell": {"a": 9.35, "b": 5.446, "c": 14.825, "beta": 84.83}, "sites": [["Ag", "4a", 0, 0, 0], ["Ag", "4e", 0, 0.0336, 0.25], ["Ag", "8f", 0.1255, 0.4466, 0.6768], ["P", "8f", 0.1947, 0.4506, 0.883], ["O", "8f", 0.0802, 0.2547, 0.8751], ["O", "8f", 0.1539, 0.1491, 0.1146], ["O", "8f", 0.1839, 0.3364, 0.3176], ["F", "8f", 0.1571, 0.4339, 0.4805]], "relaxed_in": "r²SCAN", "starting_structure": "a measured one from the Crystallography Open Database"}, "ground_state": {"method": "r²SCAN", "program": "our DFT code", "energy_above_hull_meV_per_atom": 4, "magnetic_order": "none"}, "notes_on_the_results": {"notes": ["Aligned by the mean electrostatic potential, HSE06's valence-band top lies 0.93 eV below r²SCAN's, and its conduction-band bottom 0.41 eV above r²SCAN's, whose gap is 1.33 eV with the supercell's settings. Unless it is said below, a deep level stays put while those edges move, so its depth changes by that edge's shift.", "The formation energies and levels are from single points in our DFT code with r²SCAN, at the same k-point, on the structures that VASP relaxed: the perfect cell's and the defect's at a charge of +1. The elements' energies are our DFT code's too, as the chemical potentials are. The structures, the spins, the orbitals that decide which states count and the band masses are VASP's. So are r²SCAN's own gap and band edges above.", "The level (+1/0) is shallow: no deeper state of its electron was found by a search that began in PBEsol, and a hydrogen-like model with a calculated band mass of 0.48 free-electron masses binds it by roughly 0.093 eV.", "At a charge of +1, it has 4 O at 2.23 to 2.28 Å and 2 F at 2.57 Å, where Ag had 4 O at 2.38 to 2.46 Å and 2 F at 2.78 Å.", "These energies put the crystal 4 meV per atom above its competing phases of other formulas, which is within the functional's error, so it is taken as level with them, which narrows the chemical potentials' range or fixes them.", "At a charge of −1 the extra electrons spread widely from each of the search's usual starting structures that settled in PBEsol, whose conduction band lies too low. So four distorted starting structures were relaxed again at a k-point where that band lies 0.62 eV higher. None gave a settled structure with those electrons localised in the gap. A DX centre isn't ruled out.", "F₂ and O₂ are taken as no richer than at 1000 K and 1 bar, and all else is at 0 K. With the Fermi level less than 0.73 eV above the valence-band top its energy is below zero, so it would form until it had pushed the Fermi level back.", "Only the nearest neighbours are listed, so longer bonds may be left out. HSE06 often makes so wide a gap too narrow, by a few tenths of an eV or, in the widest, by over 2 eV, so levels may lie further from one edge or both than is given, and one just inside the true gap may be missed. The edges' error also passes into the formation energies of charged states, and of those with a shallow or localised carrier."]}, "run_times": {"this_property": ["Our DFT code, r²SCAN single point (28 atoms, 24 k-points): 15 s on 4 vCPUs (AMD EPYC).", "Our DFT code, HSE06 single point with band energies (28 atoms, 42 k-points, bands at 2 k-points): 7.6 min on 16 vCPUs (AMD EPYC).", "Our DFT code, r²SCAN single point with band energies (28 atoms, 54 k-points, bands at 4 k-points): 11 s on 16 vCPUs (AMD EPYC).", "Our DFT code, r²SCAN DFPT Γ-point phonons, permittivity and Born charges with their ground state (28 atoms, 72 k-points, further k-points of its own for the field's response): 6.0 min on 16 vCPUs (AMD EPYC).", "pydefect, finite-size charge corrections, 11 runs: 2 to 3 s each on 4 vCPUs (AMD EPYC), summing to 26 s.", "Our DFT code, r²SCAN single point, 2 runs (112 atoms, 1 k-point): 1.9 min and 2.2 min (charged cell) on 4 vCPUs (Intel Xeon).", "Its runs, timed or not, include those on the perfect crystal, and any on an element, but not those behind its hull of competing phases."]}}